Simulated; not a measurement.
{"material": "Pm-3m YPt₃(100) on Im-3m Cr(100)", "family": "joints between two conductors", "design": {"substrate": "Cr", "film": "YPt3", "fit": 1}, "method": "One abrupt interface between two stoichiometric slabs in vacuum, at 0 K, with the film strained to the substrate. Indices are on the axes of each space group's standard setting. Each crystal was relaxed beforehand in r²SCAN+rVV10 in VASP. The learned potential PET-MAD ranked its faces and endings, and with D3 chose the arrangement, and but for magnetic metals and some other magnets set the film's thinning and inner displacements and each slab's far face, which DFT holds as they are. r²SCAN+rVV10 in our DFT code (PAW, 480 eV, dipole correction) relaxed up to 6 Å on each side of the interface, and the same atoms of each slab alone, for up to three pairs of endings. The values are those of the pair with the highest work of separation less the cost of its two cuts, which is the potential's less what the bare slabs gain in DFT.", "check_against_measurements": {"summary": "The works were compared with published values for 30 pairs. The 6 pairs of solid elements, whose values rest on estimated surface energies, were 0.27 J/m² off (root mean square), but the 24 of a metal on a carbide, nitride or boride, mostly measured as liquid drops and then raised by 28% (the median by which the solid metals' calculated surface energies exceed their liquids' measured surface tensions), were 1.3 J/m² too high on average, and their differences hardly beat predicting none (1.15 against 1.26 J/m²). The work functions of 41 faces, nearly all of elements, were 0.31 eV off, and 0.11 eV too low on average. Works between other compounds, and the distance, are unchecked. About a fifth of the library was added after this comparison: most of its magnets, ordered alloys and semimetals, every crystal of over 24 atoms, and those with Pr, Nd or a noble gas.", "properties": {"work of separation": {"bar": "missed, with an error in a change of 1.18 J/m², against a bar of 0.45 and 1.44 for predicting no change", "least_change_taken_as_resolved": "1.45 J/m²"}, "contact potential": {"bar": "missed, with an error in a change of 0.41 eV, against a bar of 0.30 and 0.82 for predicting no change", "least_change_taken_as_resolved": "0.45 eV"}}}, "warnings": ["r²SCAN makes chromium's moments several times too large, and its real order is a spin-density wave, so these values needn't be real chromium's.", "Chromium's calculated lattice constant is 2.3% over the measured one, so the strains aren't real chromium's.", "Nothing tests how far the two crystals would react in time, or whether this interface could be grown. Other faces, endings or oxygen contents can give very different values."], "substrate": {"formula": "Cr", "space_group": "Im-3m", "lattice_lengths_A": [2.951, 2.951, 2.951], "face": "(100)", "cells_in_the_ending": 1, "outer_planes_before_relaxing": "Cr, Cr at 1.5 Å, Cr at 3.0 Å", "space_group_note": "The group is that without the spins. The cell was relaxed in a magnetic order of lower symmetry.", "bare_work_function_eV": 3.84}, "film": {"formula": "YPt3", "space_group": "Pm-3m", "lattice_lengths_A": [4.088, 4.088, 4.088], "face": "(100)", "cells_in_the_ending": 1, "outer_planes_before_relaxing": "Pt₂, YPt at 2.0 Å", "on_the_relaxed_bare_face": "each element's outermost atom lies at a depth of 0.0 Å for Pt and 1.8 Å for Y", "note": "The lattice lengths are the unstrained crystal's, and the bare levels the strained film's.", "bare_work_function_eV": 5.34}, "fit": "1 cell of YPt₃(100) on 2 of Cr(100), with [001] along [011], in 17.4 Å² and 28 atoms; the film is strained by +2.1% and +2.1% in the plane and −2.1% along its normal", "values": {"work_of_separation_J_per_m2": 5.08, "shortest_distance_across_A": 2.66, "contact_potential_eV": 1.5}, "standard_errors": {}, "definitions": {"work_of_separation_J_per_m2": "The energy to part the interface into two relaxed slabs, with the film still strained.", "shortest_distance_across_A": "The shortest distance between an atom of the substrate and one of the film.", "contact_potential_eV": "The film's work function less the substrate's, on the bare faces that join."}, "search": ["the learned potential PET-MAD, with D3's dispersion, relaxed 32 placings of 2 pairs of endings, and has a work of separation of 7.15 J/m² for this one", "Cr ends, before relaxing and in one cell of its face, in Cr, Cr at 1.5 Å, Cr at 3.0 Å", "YPt₃ ends, before relaxing and in one cell of its face, in Pt₂, YPt at 2.0 Å", "the potential has no spin, and was given V in place of Cr", "in the search, magnetic Cr kept its bulk's structure throughout"], "other_endings": [], "bonding": "shortest distance across 2.66 Å (Pt–Cr, the film's atom first); contacts within 1.17 times their covalent radii and 0.7 Å of both atoms' shortest: Pt–Cr 57.4 per nm² at 2.66–3.09 Å", "magnetism": ["bulk Cr is antiferromagnetic, with 2.7 µB on Cr, which came lowest from 3 collinear starts in VASP's r²SCAN before it was relaxed, by 293 meV for each magnetic atom; longer and non-collinear orders weren't tried, and the real crystal's may differ", "in our DFT code's spheres, which differ from VASP's, its magnetic atoms nearest the interface have 2.7 to 2.8 µB on Cr, against 3.3 µB on Cr at the bare face; inside the slab they have 2.5 µB on Cr", "Cr's cells are counted as magnetic ones, and its slab's moments needn't cancel", "with spins started as in the bulk, the joined cell has −1.1 µB, and its parts 0.0"], "moments_of_the_structures_atoms_bohr_magnetons": [-3.3, 2.65, -2.48, 2.51, -2.47, 2.48, -2.46, 2.76, -3.3, 2.65, -2.48, 2.52, -2.47, 2.49, -2.46, 2.74, -0.03, -0.02, -0.02, -0.02, -0.0, -0.04, -0.01, -0.01, -0.01, -0.02, 0.17, 0.17], "structure": {"cell_A": [[2.951, 2.951, 0.0], [-2.951, 2.951, 0.0], [0.0, 0.0, 35.84]], "symbols": "Cr Cr Cr Cr Cr Cr Cr Cr Cr Cr Cr Cr Cr Cr Cr Cr Y Pt Pt Pt Y Pt Pt Pt Y Pt Pt Pt", "substrate_atoms": 16, "positions_from_the_learned_potential_A": [[1.48, 1.48, 6.86], [0.0, 0.0, 8.34], [1.48, 1.48, 9.81], [0.0, 0.0, 11.29], [1.48, 1.48, 12.77], [0.0, 0.0, 14.24], [1.48, 1.48, 15.72], [0.0, 0.0, 17.19], [1.48, 4.43, 6.86], [0.0, 2.95, 8.34], [1.48, 4.43, 9.81], [0.0, 2.95, 11.29], [1.48, 4.43, 12.77], [0.0, 2.95, 14.24], [1.48, 4.43, 15.72], [0.0, 2.95, 17.19], [-0.0, 5.9, 28.98], [0.0, 2.95, 28.69], [-1.47, 4.42, 26.87], [1.48, 4.42, 26.87], [0.0, 5.89, 24.85], [0.0, 2.94, 24.83], [-1.47, 4.42, 22.84], [1.48, 4.42, 22.84], [0.0, 5.9, 20.88], [-0.0, 2.95, 20.84], [1.47, 1.48, 18.7], [1.47, 4.43, 18.7]], "relaxed_positions_A": [[1.48, 1.48, 6.86], [0.0, 0.0, 8.34], [1.48, 1.48, 9.81], [0.0, 0.0, 11.29], [1.48, 1.48, 12.76], [-0.0, 0.0, 14.23], [1.48, 1.48, 15.71], [-0.0, 0.0, 17.14], [1.48, 4.43, 6.86], [0.0, 2.95, 8.34], [1.48, 4.43, 9.81], [0.0, 2.95, 11.29], [1.48, 4.43, 12.76], [-0.0, 2.95, 14.24], [1.48, 4.43, 15.71], [-0.0, 2.95, 17.16], [-0.0, 5.9, 28.97], [-0.0, 2.95, 28.69], [-1.48, 4.43, 26.87], [1.48, 4.43, 26.87], [-0.0, 5.9, 24.84], [0.0, 2.95, 24.82], [-1.48, 4.42, 22.84], [1.48, 4.42, 22.84], [-0.0, 5.9, 20.88], [-0.0, 2.95, 20.85], [1.48, 1.48, 18.8], [1.48, 4.43, 18.8]], "largest_force_eV_per_A": 0.066}, "run_times": ["structure search with the learned potential PET-MAD and D3 (28 atoms): 77 s on 16 vCPUs (AMD EPYC).", "r²SCAN+rVV10 relaxation of a slab in our DFT code, 3 runs (12 to 28 atoms): 14 to 95 s each on 16 vCPUs (AMD EPYC, Intel Xeon).", "r²SCAN+rVV10 single point of a slab in our DFT code, 3 runs (12 to 28 atoms): 18 to 165 s each on 16 vCPUs (AMD EPYC, Intel Xeon)."]}